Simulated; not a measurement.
{"material": "amorphous Zn₄₆Ga₃₂Sn₂₂ oxide", "nominal_atomic_percent": {"Ga": 13.45, "O": 57.98, "Sn": 9.24, "Zn": 19.33}, "how_its_cells_were_made": "The learned potential PET-MAD-S 1.6 cooled 6 melts of about 101 atoms (starting temperature 3400 to 3500 K) at 74 to 78 K/ps, with its pressure corrected to DFT's, to 45% of their starting temperature, and then to 300 K in a few ps. VASP, in r²SCAN+rVV10 without spin, then relaxed each glass's atoms and volume at 0 K. Springs kept the hot anions from pairing. So fast a quench leaves more disorder than a real glass has, and the composition may really crystallise or unmix.", "cell": "Number 5 of 6. One cell's values scatter about the glass's.", "atoms_in_the_cell": {"Ga": 14, "O": 59, "Sn": 9, "Zn": 20}, "structure": {"method": "A learned potential's quench, last relaxed in r²SCAN+rVV10 by our DFT code.", "cubic_cell_side_angstrom": 10.836, "positions_angstrom": {"Ga": [[5.55, 6.85, 7.67], [6.25, 1.05, 1.91], [0.31, 6.69, 1.11], [5.6, 7.23, 3.56], [4.19, 9.61, 2.94], [4.14, 2.41, 6.43], [3.41, 7.25, 0.97], [2.45, 5.5, 7.63], [9.88, 5.49, 6.76], [6.65, 2.43, 4.82], [2.77, 4.51, 0.1], [1.03, 9.59, 10.78], [5.15, 1.98, 9.68], [10.48, 0.84, 8.77]], "O": [[5.42, 3.51, 5.68], [8.06, 9.71, 5.39], [0.62, 2.41, 8.52], [4.41, 5.7, 0.42], [1.32, 7.51, 4.4], [1.88, 0.65, 0.09], [0.11, 10.1, 1.55], [7.12, 5.0, 1.01], [8.92, 3.38, 9.92], [6.07, 2.55, 3.06], [2.01, 6.08, 1.34], [7.73, 10.63, 10.49], [6.11, 0.95, 5.82], [7.52, 7.41, 3.27], [8.6, 4.14, 6.61], [3.67, 3.46, 1.78], [2.7, 4.54, 4.39], [1.16, 2.1, 2.89], [0.81, 5.07, 6.51], [7.7, 0.04, 2.34], [9.64, 5.77, 0.68], [6.51, 7.71, 6.37], [1.48, 9.79, 6.25], [4.13, 7.2, 4.73], [9.56, 6.95, 5.76], [9.2, 0.79, 7.49], [9.66, 5.54, 8.63], [4.09, 1.42, 7.98], [2.81, 3.55, 7.14], [1.91, 5.2, 9.36], [0.58, 10.11, 9.03], [6.59, 5.62, 8.7], [5.69, 9.31, 4.0], [5.38, 7.98, 9.17], [4.21, 5.8, 7.09], [10.56, 10.56, 4.21], [10.24, 4.8, 3.9], [2.53, 9.72, 3.7], [1.06, 3.62, 0.35], [2.73, 8.9, 0.44], [4.18, 9.45, 6.59], [6.24, 2.29, 0.49], [6.72, 2.48, 8.65], [6.46, 10.23, 7.88], [4.67, 8.01, 2.07], [2.05, 7.36, 7.29], [4.96, 0.12, 10.01], [3.23, 1.57, 4.95], [0.25, 2.02, 5.39], [8.69, 8.48, 8.47], [7.56, 7.67, 10.81], [5.54, 5.37, 3.43], [9.97, 1.05, 10.57], [9.61, 2.55, 1.93], [10.25, 7.58, 2.55], [4.54, 0.34, 2.09], [0.2, 7.9, 10.56], [3.8, 3.17, 10.03], [8.44, 2.03, 4.66]], "Sn": [[2.91, 2.84, 3.48], [10.08, 2.82, 3.86], [7.06, 9.12, 9.46], [6.06, 9.69, 5.94], [7.89, 4.2, 8.44], [5.55, 4.15, 1.84], [2.75, 8.34, 5.63], [0.57, 9.06, 3.31], [0.54, 1.82, 0.97]], "Zn": [[4.39, 10.33, 8.28], [9.37, 0.4, 5.59], [6.07, 6.36, 10.43], [0.97, 3.13, 6.68], [7.96, 1.7, 10.26], [4.42, 5.21, 5.18], [9.41, 7.17, 9.72], [9.09, 10.5, 1.03], [9.23, 6.52, 3.95], [1.12, 5.61, 4.54], [8.87, 4.04, 0.93], [2.52, 2.41, 8.84], [0.95, 8.78, 7.82], [8.45, 8.2, 6.62], [0.12, 4.25, 9.54], [8.12, 6.75, 1.54], [1.5, 0.47, 5.09], [7.31, 1.1, 7.43], [3.59, 10.73, 0.43], [7.7, 9.39, 3.5]]}}, "density": {"method": "The volume that VASP's r²SCAN+rVV10 gave after the learned potential's quench.", "known_error": "It was 4% from the measured density (root mean square) in 45 oxide glasses and dense films.", "g_per_cm3": 5.61}, "thermal_conductivity": {"method": "Calculated by the harmonic theory of Allen and Feldman, in r²SCAN+rVV10 without spin, by our plane-wave PAW DFT code. That relaxed the cell's atoms again at its volume, to 0.003 eV/Å, and found its force constants by perturbation theory, at 500 eV and Γ. They were interpolated to 4×4×4 wavevectors, with the long-ranged forces of the Born charges. A mode's diffusivity sums its couplings to the others by the heat flux, and we gave that sum's delta function a Gaussian's standard deviation of 0.96 meV, which is four spacings of the lower half of the modes. The modes have Bose–Einstein statistics, and the structure is frozen at every temperature. Anharmonicity, the long free paths of sound waves, any electrons' heat and a film's interfaces are left out.", "known_error": "It usually reads low, and it failed its check on films. For about 55 bulk oxide glasses at room temperature, it gave a median 0.8 of the measured value, and 0.65 to 1.1 for eight in ten. About a quarter of those were measured as diffusivities, which we multiplied by our own heat capacities. For 19 oxide and nitride films the median was 0.8 too, but that range was 0.5 to 1.6, and it predicted the changes between one laboratory's films no better than assuming none. In–Zn and In–Ga–Zn oxides read 0.45 to 0.75, and no oxide of Hf or Zr could be checked. Other temperatures are nearly unchecked, and the cold values can be much lower still, as Si₃N₄'s was at 100 K.", "at_300_k_w_per_m_k": 0.769, "along_x_y_and_z_at_300_k_w_per_m_k": [0.768, 0.776, 0.763], "by_temperature_w_per_m_k": {"100 K": 0.445, "150 K": 0.579, "200 K": 0.666, "250 K": 0.727, "300 K": 0.769, "400 K": 0.822, "500 K": 0.851, "600 K": 0.868}}, "dielectric_response": {"method": "Perturbation theory in r²SCAN+rVV10 by our DFT code, on a shifted 2×2×2 mesh, with the ions' part from the harmonic modes at Γ. One soft mode can dominate that part in a cell.", "known_error": "These weren't themselves checked against measurements. In 356 oxide cells both constants were a median 2% above those of a method in VASP, whose static constant erred by about 25% against measured oxides. That one was 1.6 to 1.8 times too high for five of nine films with much La or Zr, and only 0.4 to 0.6 of the four highest measured constants, those of Nb₂O₅, SrTa₂O₆, LaLuO₃ and a bismuth borate.", "electronic_dielectric_constant": 3.98, "static_dielectric_constant": 12.4, "mean_born_charges_e": {"Ga": 2.95, "O": -2.0, "Sn": 3.82, "Zn": 2.12}}, "run_times": ["r²SCAN+rVV10 relaxation, perturbation theory with a field and Allen–Feldman sums in our DFT code (102 atoms): 621 s on 16 vCPUs (AMD EPYC)."]}